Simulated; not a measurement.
{"material": "amorphous SiO₂/largely crystalline HfO₂ with an oxide layer of 75% Li and 25% Sc", "family": "dipole layers between amorphous silica and largely crystalline hafnia", "design": {"dopant": "Li", "codopant": "Sc", "share": 25}, "added_cations_1e14_per_cm2": {"Li": 5.44, "Sc": 1.81}, "method": "Learned potentials made this structure. NEP89 quenched the two films, and PET-MAD relaxed them, and then, with every mass set to 25 u, melted the middle of the stack at 5000 K, held it at 3200 K for 4.5 ps, cooled it to 1400 K in 9 ps and then to 100 K, and relaxed it. r²SCAN at 500 eV (PAW, Γ point, dipole correction) then relaxed it for up to 12 steps, towards 0.12 eV/Å. Atoms tagged 0 stayed where the potentials put them, and those tagged 2 moved as one body. The undoped stacks' and crystalline oxides' values were calculated beforehand in the DFT code, with the same PAW files. A threshold shift is the vacuum step of a blank, which is the same stack with a layer of HfO₂, less this stack's.", "check_against_measurements": "This method missed its check: for six elements, differences between mean shifts were 0.32 V off, where 0.25 was allowed and predicting no change gives 0.44. That supports a large change's direction, and not its size. The other quantities are unchecked. No measured shift was compared for Li. Measured with Sc alone, in other stacks: −0.05 V for a whole film of its oxide, with fixed charge taken out (Adachi et al., ECS Transactions 11(4), 157, 2007).", "limits": "There is no silicon channel, gate metal or fixed charge, and the layer was put at the interface by hand. The potentials have no explicit long-range electrostatics. PET-MAD's energies favour large dipoles more than r²SCAN's do, so it probably exaggerates differences between layers. The slab's free faces can set its gap. The melt's height is fixed by an assumed volume for each oxide, which the added thickness mostly repeats.", "note": "This is one small glass. Its step scatters from glass to glass by 0.6 to 1.2 V, depending on the layer, so only the mean of many is a prediction. A state's shares are as the DFT code divides it among the atoms, and another division would give other shares.", "zero_of_the_shifts": "The blank only adds HfO₂ to HfO₂, which should shift nothing, yet its vacuum step lies 0.26 ± 0.05 V from that of the stack with no layer, for an unknown cause. So the zero of these shifts is unsure by about that much, and those from the blank were mostly more negative than the measured ones.", "threshold_shift_of_all_cells_V": {"mean": -0.676, "standard_error": 0.066, "cells": 127, "mean_from_the_stack_with_no_layer": -0.414}, "r2SCAN": {"vacuum_step_hafnia_less_silica_eV": -1.644, "slab_gap_eV": 3.865, "highest_filled_state_shares": {"Si": 0.02, "O": 0.9, "Hf": 0.0, "Li": 0.08, "Sc": 0.0}, "lowest_empty_state_shares": {"Si": 0.0, "O": 0.4, "Hf": 0.6, "Li": 0.0, "Sc": 0.0}, "threshold_shift_V": 0.165, "largest_force_left_eV_per_angstrom": 0.068, "dopants": {"Li": {"effective_coordination_number": 2.68, "oxygen_bond_angstrom": 1.908, "share_of_its_oxygens_on_Si": 0.87, "share_of_its_oxygens_on_Hf": 0.27}, "Sc": {"effective_coordination_number": 3.81, "oxygen_bond_angstrom": 2.001, "share_of_its_oxygens_on_Si": 0.75, "share_of_its_oxygens_on_Hf": 0.25}}, "Si_O_Si_bridges": 38, "oxygens_on_one_Si": 21, "O_O_bonds": 0}, "structure_from_the_learned_potentials": {"cell_angstrom": [10.5, 10.5, 28.0], "elements": "Si O Si O O O O O O Si O O Si O O O Si O O O Si O O O Si O O O O O Si O Si Si Si Si Si Si O O O O O Si Si O O O Si O O Si O Si Si O O Si O Si O O O O Si O O O O O Si O O Hf O O O O O O O O Hf Hf O Hf O O Hf O O O O O O O O O Hf Hf Hf Hf Hf Hf Hf O Hf O O O O O Hf Hf Hf Hf O O O Hf O O O Hf O O O Hf O O O O O Hf Hf O O O O Hf O Hf O O Li Li O O Li Sc Li O Li O Li O Sc O", "tags": "00101001100001000111111100000101000011100011011011010110011001000110111021122122111211212121211222121211122111121121221122221122221212211212122111111111111111", "positions_angstrom": [[4.132, 8.754, 6.073], [2.688, 8.373, 5.372], [0.564, 1.375, 13.766], [7.721, 10.191, 6.435], [6.586, 9.036, 15.275], [3.812, 10.216, 6.681], [1.936, 1.716, 6.192], [4.032, 10.251, 10.243], [3.703, 7.734, 9.943], [5.612, 3.394, 6.785], [0.353, 2.418, 8.282], [10.269, 0.332, 6.788], [8.254, 7.881, 8.609], [9.369, 2.986, 10.421], [8.756, 3.938, 8.044], [3.432, 5.638, 8.492], [9.342, 2.672, 8.875], [1.306, 10.304, 10.104], [2.195, 6.338, 12.703], [6.232, 2.029, 10.583], [1.299, 5.649, 11.577], [4.346, 3.941, 10.608], [6.899, 4.521, 10.602], [10.282, 5.65, 12.246], [0.407, 1.832, 6.743], [3.043, 1.366, 8.461], [9.001, 9.326, 8.592], [4.945, 4.82, 6.362], [0.233, 7.231, 5.693], [9.21, 9.453, 11.168], [9.237, 6.753, 6.132], [1.371, 6.414, 10.123], [8.638, 3.799, 6.417], [2.546, 6.866, 9.117], [3.883, 5.871, 6.937], [1.753, 7.31, 6.219], [7.762, 8.557, 11.37], [6.505, 1.547, 17.723], [4.469, 8.562, 12.384], [9.83, 2.774, 5.916], [2.514, 5.866, 6.041], [5.71, 3.415, 8.39], [0.255, 2.949, 13.538], [0.284, 9.897, 11.394], [7.04, 8.724, 6.216], [2.712, 1.841, 11.027], [0.346, 0.82, 12.22], [8.46, 1.379, 8.397], [5.822, 3.464, 10.029], [7.542, 2.393, 16.728], [4.424, 7.41, 6.962], [6.482, 6.141, 16.031], [5.634, 8.903, 5.411], [3.172, 3.331, 11.515], [6.834, 3.304, 15.435], [9.16, 6.843, 7.754], [8.917, 5.226, 5.704], [2.707, 0.668, 9.92], [8.177, 7.403, 10.114], [3.354, 1.25, 6.893], [6.888, 8.104, 7.737], [7.171, 7.238, 12.235], [7.098, 3.296, 6.12], [4.581, 2.198, 6.381], [8.854, 0.055, 7.547], [0.946, 8.752, 12.283], [7.86, 6.826, 16.698], [1.863, 7.658, 7.838], [6.415, 4.586, 16.349], [1.755, 4.121, 11.236], [4.592, 8.811, 10.786], [8.114, 7.74, 5.469], [8.95, 1.484, 22.574], [6.016, 8.138, 13.571], [2.747, 3.675, 16.537], [6.14, 1.482, 22.624], [8.95, 4.987, 22.572], [8.114, 8.412, 18.869], [1.21, 3.233, 20.813], [3.706, 8.483, 22.575], [5.45, 7.071, 16.867], [7.895, 4.961, 19.017], [1.748, 8.445, 17.111], [10.245, 10.231, 22.201], [6.156, 6.356, 14.473], [3.581, 3.429, 18.483], [3.701, 1.489, 22.57], [4.79, 5.001, 18.69], [7.578, 1.484, 21.101], [7.598, 1.434, 18.948], [3.742, 6.732, 20.615], [7.447, 9.508, 12.896], [8.956, 8.485, 22.575], [0.457, 9.613, 17.951], [2.124, 4.845, 18.924], [3.698, 4.987, 22.576], [6.14, 4.982, 22.626], [3.735, 3.24, 20.615], [8.905, 3.204, 18.458], [4.995, 6.734, 22.201], [8.563, 9.678, 14.707], [2.329, 4.985, 21.099], [3.952, 10.306, 18.513], [9.014, 6.53, 18.391], [4.174, 6.825, 18.528], [6.461, 3.234, 20.812], [10.247, 6.734, 22.197], [2.071, 1.241, 14.385], [5.856, 0.103, 17.43], [8.379, 9.986, 16.794], [1.76, 8.472, 15.103], [8.987, 3.232, 20.618], [1.353, 5.215, 16.971], [0.839, 7.421, 13.777], [7.577, 4.984, 21.101], [6.715, 8.718, 17.335], [8.99, 10.232, 20.617], [0.891, 4.984, 22.622], [9.484, 8.057, 14.384], [9.385, 10.418, 18.504], [0.89, 1.483, 22.628], [6.147, 8.485, 22.627], [6.464, 10.233, 20.809], [4.99, 3.234, 22.199], [5.513, 2.494, 15.031], [3.155, 9.929, 16.786], [6.466, 6.735, 20.814], [4.998, 10.232, 22.199], [1.214, 10.234, 20.813], [3.74, 10.23, 20.618], [0.32, 6.95, 17.697], [8.99, 6.735, 20.615], [7.987, 3.726, 14.403], [2.333, 8.485, 21.101], [2.326, 1.484, 21.102], [2.828, 1.472, 18.978], [2.813, 6.648, 17.019], [1.216, 6.736, 20.807], [9.961, 4.568, 17.534], [10.241, 3.232, 22.201], [5.281, 8.597, 18.783], [7.582, 8.484, 21.102], [0.897, 8.482, 22.624], [2.748, 8.521, 18.966], [6.001, 0.418, 9.992], [6.342, 5.577, 11.938], [3.521, 3.415, 13.071], [6.259, 9.067, 10.557], [8.545, 5.281, 10.254], [3.493, 2.696, 14.831], [7.767, 2.738, 11.334], [0.575, 5.607, 15.076], [2.643, 10.09, 14.977], [5.208, 2.345, 18.093], [0.4, 2.679, 11.409], [10.156, 1.731, 18.447], [9.794, 4.551, 13.93], [9.92, 0.614, 14.616]]}, "structure_after_r2SCAN": {"cell_angstrom": [10.5, 10.5, 28.0], "elements": "Si O Si O O O O O O Si O O Si O O O Si O O O Si O O O Si O O O O O Si O Si Si Si Si Si Si O O O O O Si Si O O O Si O O Si O Si Si O O Si O Si O O O O Si O O O O O Si O O Hf O O O O O O O O Hf Hf O Hf O O Hf O O O O O O O O O Hf Hf Hf Hf Hf Hf Hf O Hf O O O O O Hf Hf Hf Hf O O O Hf O O O Hf O O O Hf O O O O O Hf Hf O O O O Hf O Hf O O Li Li O O Li Sc Li O Li O Li O Sc O", "tags": "00101001100001000111111100000101000011100011011011010110011001000110111021122122111211212121211222121211122111121121221122221122221212211212122111111111111111", "positions_angstrom": [[4.132, 8.754, 6.073], [2.688, 8.373, 5.372], [0.418, 1.282, 13.724], [7.721, 10.191, 6.435], [6.377, 8.929, 15.18], [3.812, 10.216, 6.681], [1.936, 1.716, 6.192], [3.952, 10.244, 10.217], [3.669, 7.728, 9.935], [5.612, 3.394, 6.785], [0.353, 2.418, 8.282], [10.269, 0.332, 6.788], [8.254, 7.881, 8.609], [9.324, 2.964, 10.426], [8.756, 3.938, 8.044], [3.432, 5.638, 8.492], [9.342, 2.672, 8.875], [1.214, 10.276, 10.045], [2.053, 6.261, 12.677], [6.162, 1.978, 10.568], [1.198, 5.599, 11.502], [4.242, 3.849, 10.542], [6.805, 4.463, 10.712], [10.158, 5.592, 12.139], [0.407, 1.832, 6.743], [3.043, 1.366, 8.461], [9.001, 9.326, 8.592], [4.945, 4.82, 6.362], [0.233, 7.231, 5.693], [9.075, 9.47, 11.146], [9.237, 6.753, 6.132], [1.34, 6.397, 10.083], [8.638, 3.799, 6.417], [2.546, 6.866, 9.117], [3.883, 5.871, 6.937], [1.753, 7.31, 6.219], [7.658, 8.534, 11.342], [6.25, 1.445, 17.539], [4.325, 8.595, 12.361], [9.83, 2.774, 5.916], [2.514, 5.866, 6.041], [5.71, 3.415, 8.39], [0.125, 2.863, 13.508], [0.172, 9.849, 11.317], [7.04, 8.724, 6.216], [2.571, 1.792, 11.012], [0.249, 0.744, 12.178], [8.46, 1.379, 8.397], [5.756, 3.427, 10.039], [7.333, 2.25, 16.544], [4.424, 7.41, 6.962], [6.264, 6.012, 15.89], [5.634, 8.903, 5.411], [3.059, 3.288, 11.45], [6.633, 3.177, 15.263], [9.16, 6.843, 7.754], [8.917, 5.226, 5.704], [2.621, 0.643, 9.883], [8.121, 7.393, 10.104], [3.354, 1.25, 6.893], [6.888, 8.104, 7.737], [7.112, 7.193, 12.213], [7.098, 3.296, 6.12], [4.581, 2.198, 6.381], [8.854, 0.055, 7.547], [0.791, 8.652, 12.168], [7.629, 6.703, 16.569], [1.863, 7.658, 7.838], [6.219, 4.453, 16.193], [1.648, 4.077, 11.157], [4.516, 8.817, 10.77], [8.114, 7.74, 5.469], [8.679, 1.367, 22.442], [5.866, 8.058, 13.479], [2.501, 3.574, 16.417], [5.87, 1.364, 22.492], [8.68, 4.869, 22.44], [7.858, 8.29, 18.746], [0.94, 3.116, 20.68], [3.435, 8.365, 22.443], [5.213, 6.921, 16.728], [7.645, 4.848, 18.889], [1.488, 8.342, 16.985], [9.974, 10.114, 22.069], [5.976, 6.221, 14.32], [3.334, 3.306, 18.348], [3.43, 1.372, 22.438], [4.542, 4.883, 18.575], [7.307, 1.366, 20.969], [7.297, 1.356, 18.806], [3.471, 6.615, 20.483], [7.287, 9.478, 12.845], [8.686, 8.367, 22.442], [0.193, 9.501, 17.839], [1.882, 4.741, 18.799], [3.427, 4.869, 22.444], [5.869, 4.865, 22.493], [3.465, 3.122, 20.483], [8.635, 3.097, 18.311], [4.724, 6.616, 22.069], [8.374, 9.62, 14.627], [2.059, 4.867, 20.967], [3.702, 10.166, 18.387], [8.769, 6.413, 18.258], [3.912, 6.691, 18.388], [6.19, 3.116, 20.679], [9.977, 6.616, 22.064], [1.922, 1.129, 14.333], [5.603, -0.014, 17.331], [8.124, 9.89, 16.696], [1.52, 8.401, 14.987], [8.716, 3.115, 20.485], [1.11, 5.105, 16.842], [0.627, 7.337, 13.667], [7.307, 4.866, 20.968], [6.464, 8.594, 17.217], [8.719, 10.114, 20.485], [0.62, 4.866, 22.49], [9.284, 8.002, 14.297], [9.128, 10.311, 18.391], [0.62, 1.365, 22.496], [5.876, 8.367, 22.494], [6.193, 10.115, 20.677], [4.719, 3.116, 22.067], [5.324, 2.352, 14.864], [2.928, 9.796, 16.665], [6.195, 6.617, 20.682], [4.727, 10.114, 22.067], [0.943, 10.116, 20.68], [3.47, 10.113, 20.486], [0.076, 6.838, 17.579], [8.72, 6.617, 20.482], [7.761, 3.633, 14.206], [2.062, 8.367, 20.969], [2.056, 1.366, 20.97], [2.61, 1.355, 18.848], [2.558, 6.546, 16.874], [0.946, 6.618, 20.675], [9.72, 4.456, 17.416], [9.97, 3.115, 22.069], [5.028, 8.458, 18.657], [7.312, 8.366, 20.97], [0.626, 8.364, 22.492], [2.485, 8.404, 18.838], [5.891, 0.388, 9.94], [6.467, 5.379, 12.282], [3.365, 3.383, 13.015], [6.169, 9.038, 10.535], [8.42, 5.256, 10.25], [3.301, 2.602, 14.739], [7.705, 2.648, 11.314], [0.325, 5.526, 14.96], [2.52, 9.941, 14.837], [4.966, 2.297, 17.817], [0.366, 2.585, 11.37], [9.877, 1.625, 18.353], [9.614, 4.453, 13.786], [9.757, 0.537, 14.565]]}, "run_times": ["melt and quench of 2 cells with the learned potential PET-MAD, 64 runs (158 atoms): 2,094 to 6,253 s each on 4 vCPUs (AMD EPYC, Intel Xeon).", "r²SCAN relaxation, 127 runs (158 atoms): 86 to 1,004 s each on 16 vCPUs (AMD EPYC, Intel Xeon).", "HSE06 single point, 4 runs (158 atoms): 359 to 595 s each on 16 vCPUs (AMD EPYC, Intel Xeon)."]}